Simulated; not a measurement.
{"formula": "Y5HfIr6", "space_group": "Cmmm", "property": "orbital make-up of the electronic states", "method": {"name": "r²SCAN, with Löwdin's projections of the states", "program": "our DFT code", "known_error": "In our tests on 61 crystals, our DFT code and VASP agreed within 0.05 eV on a centre and 1 point on a share nine times in ten, but another choice of orbitals often changes a share by 10 to 60% of itself, and typically moves a centre by 0.1 eV, or by 0.3 for an early metal's d and 0.7 for a metal's p."}, "notes": ["Our DFT code projects the states on free atoms' orbitals, made orthogonal by Löwdin's method, and our own script averages over energy, so counts and shares are approximate.", "A shell's centre is the mean energy of the middle 80% of its filled states, over all its element's atoms, and its marks are the means around their 10% and 90% points. Its count includes its share of the bonds, so a formally empty shell has one too.", "Energies are from the Fermi level, and states are counted down to −12 eV, or −17 for Y 4d and Hf 5d. A shell may have gaps between its marks, so its centre is a mean and needn't be a level. Weight in a distant band can pull a mark far out, and the centre too.", "Densities of states are of both spins, and are converged to about 5%, except beside narrow peaks and in dips. Those at the Fermi level are averaged over about 0.1 eV, so beside a steep edge they take in its tail.", "The rest of the states lies in shells that aren't named, such as most elements' outer s, or in no orbital, as between the atoms. Most metals' empty p shells aren't projected on, so their neighbours' counts and shares take in part of that weight.", "The d shell of Y is wide enough to take in part of the neighbours' states, so its weight in the filled states and at the Fermi level can be too high.", "These states are calculated without spin–orbit coupling, which would split Hf 5d and Ir 5d."], "structure": {"cell": {"a": 4.708, "b": 14.162, "c": 7.014}, "sites": [["Y", "2a", 0, 0, 0], ["Y", "4i", 0, 0.3339, 0], ["Y", "4j", 0, 0.3322, 0.5], ["Hf", "2d", 0, 0, 0.5], ["Ir", "4l", 0, 0.5, 0.2687], ["Ir", "8n", 0, 0.1601, 0.2574]], "relaxed_in": "r²SCAN", "starting_structure": "a calculated one from the Alexandria database"}, "values": {"filled_shells": {"Y 4d": {"electrons_per_atom": 2.1, "centre_eV": -3.06, "lower_mark_eV": -4.8, "upper_mark_eV": -1.1}, "Hf 5d": {"electrons_per_atom": 2.8, "centre_eV": -3.3, "lower_mark_eV": -4.9, "upper_mark_eV": -1.2}, "Ir 5d": {"electrons_per_atom": 8.1, "centre_eV": -2.8, "lower_mark_eV": -4.1, "upper_mark_eV": -1.5}}, "states_at_the_fermi_level_per_eV_per_atom": 0.34, "mean_states_per_eV_per_atom_in_ranges_from_the_fermi_level": {"−1.5 to 0 eV": 0.4, "−0.3 to 0 eV": 0.31, "0 to 0.3 eV": 0.5, "0 to 1.5 eV": 0.65}, "shares_at_the_fermi_level_percent": {"Ir 5d": 57, "Y 4d": 21, "Hf 5d": 5, "the rest": 17}, "states_at_the_fermi_level_per_eV_per_atom_of_its_element": {"Y 4d": 0.17, "Hf 5d": 0.22, "Ir 5d": 0.39}}, "ground_state": {"method": "r²SCAN", "program": "our DFT code", "energy_above_hull_meV_per_atom": 14, "magnetic_order": "none"}, "notes_on_the_results": {"notes": ["Within 1.5 eV of the Fermi level the density of states, per eV and atom and averaged over about 0.1 eV, is highest (0.78) at +1.15 eV. Within 1.5 eV of the Fermi level it is lowest (0.29) at −0.55 eV."]}, "run_times": {"this_property": ["Our DFT code, r²SCAN single point with density of states (12 atoms, 320 k-points, 2,250-point k-mesh for the density of states): 98 s on 16 vCPUs (AMD EPYC)."]}}